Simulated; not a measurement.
{"formula": "Hf4InAl", "space_group": "C2/m", "property": "electric field gradients and quadrupole couplings", "method": {"name": "r²SCAN", "program": "dft", "known_error": "In our tests on 74 crystals, 83 quadrupole couplings of various elements lay typically 10% from the measured ones, and within 25% four times in five, though small ones can be far off."}, "notes": ["The gradients are for atoms at rest. Vzz is the tensor's principal value of largest size. A coupling is the size of eQVzz/h, for the isotope's tabulated quadrupole moment Q (Stone, IAEA, INDC(NDS)-0833, 2021). A site's number counts its element's sites in the structure's order.", "Spin–orbit coupling is left out, which can move the gradients at and beside Hf and In. In our tests it moved some heavy elements' by next to nothing, and Bi's in Bi₂Se₃ by over half."], "caution": "Some of these results are doubtful; see the notes after them.", "values": {"sites": {"Hf1": {"Vzz_1e21_V_per_m2": -12.7, "asymmetry": 0.25, "isotope": "177Hf", "quadrupole_coupling_size_MHz": 1031, "highest_NQR_line_MHz": 220}, "Hf2": {"Vzz_1e21_V_per_m2": -11.7, "asymmetry": 0.26, "isotope": "177Hf", "quadrupole_coupling_size_MHz": 951, "highest_NQR_line_MHz": 202}, "In": {"Vzz_1e21_V_per_m2": 13.4, "asymmetry": 0.48, "isotope": "115In", "quadrupole_coupling_size_MHz": 251, "highest_NQR_line_MHz": 41.0}, "Al": {"Vzz_1e21_V_per_m2": -2.21, "asymmetry": 0.91, "Vzz_axis": "along c", "isotope": "27Al", "quadrupole_coupling_size_MHz": 7.82, "highest_NQR_line_MHz": 2.1}}}, "structure": {"cell": {"a": 10.557, "b": 3.222, "c": 7.933, "beta": 112.03}, "sites": [["Hf", "4i", 0.3358, 0, 0.1754], ["Hf", "4i", 0.3387, 0, 0.6622], ["In", "2a", 0, 0, 0], ["Al", "2c", 0, 0, 0.5]], "relaxed_in": "r²SCAN", "starting_structure": "a calculated one from the Alexandria database"}, "ground_state": {"method": "r²SCAN", "program": "dft", "energy_above_hull_meV_per_atom": 51, "magnetic_order": "none"}, "notes_on_the_results": {"notes": ["By Löwdin's projections, Al's p orbital along the axis of Vzz holds 0.92 electrons, and the two across it 0.78 each on average. These counts move charge from anions to cations, so they compare only between sites with like neighbours, and to about 0.03 electron. In our tests an imbalance of under 0.2 electron followed the gradient poorly.", "At Hf1, Hf2 and In, a coarser mesh of k-points may change the gradient by up to a quarter, or by 0.04 × 10²¹ V/m² where it is small.", "Where the asymmetry is near 1, Vzz's sign and axis say little."]}, "run_times": {"this_property": ["r²SCAN single point with electric field gradients, 2 runs (6 atoms): 12 s (1,701 k-points) and 78 s (3,456 k-points) on 16 vCPUs.", "r²SCAN single point (6 atoms, 735 k-points): 49 s on 4 vCPUs (Intel Xeon).", "Together these used 27 vCPU-minutes."]}}